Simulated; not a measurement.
{"formula": "FeIr4Ga3", "space_group": "P4/mmm", "property": "electric field gradients and quadrupole couplings", "method": {"name": "r²SCAN", "program": "dft", "known_error": "These runs use the DFT code's usual PAW data, as the ground state did."}, "notes": ["The gradients are for atoms at rest. Vzz is the tensor's principal value of largest size. A coupling is the size of eQVzz/h, for the isotope's tabulated quadrupole moment Q (Stone, IAEA, INDC(NDS)-0833, 2021). A site's number counts its element's sites in the structure's order.", "Spin–orbit coupling is left out, which can move the gradients at and beside Ir. In our tests it moved some heavy elements' by next to nothing, and Bi's in Bi₂Se₃ by over half.", "The gradients are those of the magnetic state, whose order, uneven filling of the orbitals or slight distortion can give a site a gradient or an asymmetry that the structure's symmetry forbids. Where it makes a site's atoms differ, the largest is given. An NQR line leaves out the hyperfine field of that order, which would split it.", "The remaining notes are on the crystal's structure and ground state.", "r²SCAN puts the magnetic metals Cr, Fe and Co too low in energy beside many of their compounds, so one that has been made can seem unstable, most of all where that element is among its competing phases.", "r²SCAN can give a metal moments that are too large, or that the real one lacks, and can choose the wrong order."], "caution": "Some of these results are doubtful; see the notes after them.", "structure": {"cell": {"a": 4.287, "c": 5.984}, "sites": [["Fe", "1a", 0, 0, 0], ["Ir", "4i", 0, 0.5, 0.2507], ["Ga", "1b", 0, 0, 0.5], ["Ga", "1c", 0.5, 0.5, 0], ["Ga", "1d", 0.5, 0.5, 0.5]], "relaxed_in": "r²SCAN", "starting_structure": "a calculated one from the Alexandria database"}, "values": {"sites": {"Fe": {"Vzz_1e21_V_per_m2": -0.62, "asymmetry": 0.0}, "Ir": {"Vzz_1e21_V_per_m2": 2.69, "asymmetry": 0.36, "Vzz_axis": "at right angles to c", "isotope": "191Ir", "quadrupole_coupling_size_MHz": 53.0, "highest_NQR_line_MHz": 27.1}, "Ga1": {"Vzz_1e21_V_per_m2": -1.97, "asymmetry": 0.0, "isotope": "69Ga", "quadrupole_coupling_size_MHz": 8.15, "highest_NQR_line_MHz": 4.07}, "Ga2": {"Vzz_1e21_V_per_m2": 2.15, "asymmetry": 0.0, "isotope": "69Ga", "quadrupole_coupling_size_MHz": 8.91, "highest_NQR_line_MHz": 4.45}, "Ga3": {"Vzz_1e21_V_per_m2": 0.18, "asymmetry": 0.0, "isotope": "69Ga", "quadrupole_coupling_size_MHz": 0.724, "highest_NQR_line_MHz": 0.362}}}, "ground_state": {"method": "r²SCAN", "program": "dft", "energy_above_hull_meV_per_atom": 6, "magnetic_order": "ferromagnetic", "kind_of_order_is_decided_in_this_method": false}, "notes_on_the_results": {"notes": ["By Löwdin's projections in the DFT code, Ir's d orbitals hold 8.15 electrons, and dxy + dx²−y² − (dxz + dyz)/2 − dz² is −0.02, with z along the axis of Vzz. These counts move charge from anions to cations, so they compare only between sites with like neighbours, and to about 0.03 electron. A positive imbalance makes Vzz more positive, but uneven p orbitals, which aren't counted, often outweigh it.", "The gradient at Ir is less sure than the known error says.", "At Fe, Ga1, Ga2 and Ga3, a coarser mesh of k-points may change the gradient by up to a quarter, or by 0.04 × 10²¹ V/m² where it is small.", "The remaining notes are on the crystal's structure and ground state.", "The magnetic order is undecided, since the lowest states are too close to rank with confidence."]}, "run_times": {"this_property": ["r²SCAN single point with electric field gradients (8 atoms, 3,528 k-points, spin-polarised): 76 s on 16 vCPUs (Intel Xeon).", "r²SCAN single point with electric field gradients on a coarser k-mesh as a check (8 atoms, 1,694 k-points, spin-polarised): 80 s on 4 vCPUs (Intel Xeon).", "r²SCAN single point (8 atoms, 768 k-points, spin-polarised): 75 s on 4 vCPUs (AMD EPYC).", "Together these used 31 vCPU-minutes."]}}